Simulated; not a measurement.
{"series": "on amorphous HfO₂ with 6.7 OH per nm²: first MCl₄ binds at O–H and loses Cl as HCl; and in this step H₂O replaces the grafted group's Cl with OH, releasing HCl", "what_changes": "the central atom M", "about": "These values are gathered from the members' own records, and the series may have further members that aren't given here. A pair of members is compared in the methods that have both. The methods disagree on it if two put it in opposite orders, each by more than any stated margin, and it's otherwise too close to tell if one is within that margin. Signs are counted likewise. A percentage is null where the mean size is within the margin. Agreement between methods doesn't show that they're right.", "quantities": [{"quantity": "the barrier from the lowest earlier minimum on the surface to the saddle, in eV", "methods_and_checks": ["Plane-wave PAW DFT on slabs in VASP 6.6.1, with no zero-point terms. A learned potential proposed the structures, r²SCAN+rVV10 converged them, and any other method is a single point on those. This sort of step missed our check against measurements. Against 4 measured apparent activation energies, of silanes with silica's OH and of water with Al–CH₃, with zero-point terms added, r²SCAN+rVV10 was off by 0.27 eV on average (31% of their mean size), and too low in 2. On the same structures the error was 0.26 eV (30%) in HSE06-D3(BJ), 0.28 eV (33%) in rev-vdW-DF2, 0.48 eV (56%) in RPBE. Of 5 differences over 0.3 eV between those cases, r²SCAN+rVV10 had the right sign in 3, and was off by 0.45 eV (55%) on average. One reference was measured in supercritical CO₂, and one is our slope through two measured rates. No barrier of a metal precursor, or on a nitride, was checked. As a rough test of energies, one molecule's ligand exchanges in r²SCAN+rVV10 released this share of a whole cycle's measured heat, which includes the film's condensation: 72% for Al₂O₃. These checks, and any counts of repeated searches, are from calculations in our DFT code, another code. On our DFT code's structures for 81 cases, VASP's barriers and energies differed from that code's by a mean 0.016 eV in r²SCAN+rVV10 (1.4% of their mean size), by 0.009 eV or less in HSE06-D3(BJ) and RPBE (under 1%), and by 0.031 eV in rev-vdW-DF2 (3%). In the 38 quickest of 64 cases that were repeated whole, r²SCAN+rVV10's values differed by a median 0.013 eV (1%). But three of those searches ended with another path or site, and had values up to fourfold, or 1.5 eV, apart. RPBE has no dispersion term, so can put a state that dispersion binds, as it does a large adsorbed molecule, far too high. The methods' agreement is therefore also counted without it."], "members": [{"member": "Ti", "note": "Its own record lists a doubt. It counts from the gas bound at another site. It lies at whichever site of one amorphous patch its own search chose, so a difference from another member can be that of their sites.", "r²SCAN+rVV10": 0.71, "HSE06-D3(BJ)": 0.71, "rev-vdW-DF2": 0.64, "RPBE": 0.52}, {"member": "Zr", "note": "Its own record lists a doubt. It counts from the gas bound at another site. It lies at whichever site of one amorphous patch its own search chose, so a difference from another member can be that of their sites. Its saddle is very loose, or another motion's.", "r²SCAN+rVV10": 1.19, "HSE06-D3(BJ)": 1.13, "rev-vdW-DF2": 1.1, "RPBE": 0.9}], "agreement": {"margin": 0.03, "all methods but RPBE": {"on_each_member's_sign": {"agree": 2, "disagree": 0}, "on_each_pair's_order": {"agree": 1, "disagree": 0}}, "all methods": {"on_each_member's_sign": {"agree": 2, "disagree": 0}, "on_each_pair's_order": {"agree": 1, "disagree": 0}}, "HSE06-D3(BJ) against r²SCAN+rVV10": {"on_each_member's_sign": {"agree": 2, "disagree": 0}, "on_each_pair's_order": {"agree": 1, "disagree": 0}, "mean_difference": -0.03, "mean_absolute_difference_as_percent_of_the_mean_size": 3.2, "mean_absolute_difference_in_changes_between_members_as_percent_of_their_mean_size": 12.5}, "rev-vdW-DF2 against r²SCAN+rVV10": {"on_each_member's_sign": {"agree": 2, "disagree": 0}, "on_each_pair's_order": {"agree": 1, "disagree": 0}, "mean_difference": -0.08, "mean_absolute_difference_as_percent_of_the_mean_size": 8.4, "mean_absolute_difference_in_changes_between_members_as_percent_of_their_mean_size": 4.2}, "RPBE against r²SCAN+rVV10": {"on_each_member's_sign": {"agree": 2, "disagree": 0}, "on_each_pair's_order": {"agree": 1, "disagree": 0}, "mean_difference": -0.24, "mean_absolute_difference_as_percent_of_the_mean_size": 25.3, "mean_absolute_difference_in_changes_between_members_as_percent_of_their_mean_size": 20.8}}}, {"quantity": "the largest rise on the whole way from the reactants to the products, any desorption included, in eV", "methods_and_checks": ["Plane-wave PAW DFT on slabs in VASP 6.6.1, with no zero-point terms. A learned potential proposed the structures, r²SCAN+rVV10 converged them, and any other method is a single point on those. This sort of step missed our check against measurements. Against 4 measured apparent activation energies, of silanes with silica's OH and of water with Al–CH₃, with zero-point terms added, r²SCAN+rVV10 was off by 0.27 eV on average (31% of their mean size), and too low in 2. On the same structures the error was 0.26 eV (30%) in HSE06-D3(BJ), 0.28 eV (33%) in rev-vdW-DF2, 0.48 eV (56%) in RPBE. Of 5 differences over 0.3 eV between those cases, r²SCAN+rVV10 had the right sign in 3, and was off by 0.45 eV (55%) on average. One reference was measured in supercritical CO₂, and one is our slope through two measured rates. No barrier of a metal precursor, or on a nitride, was checked. As a rough test of energies, one molecule's ligand exchanges in r²SCAN+rVV10 released this share of a whole cycle's measured heat, which includes the film's condensation: 72% for Al₂O₃. These checks, and any counts of repeated searches, are from calculations in our DFT code, another code. On our DFT code's structures for 81 cases, VASP's barriers and energies differed from that code's by a mean 0.016 eV in r²SCAN+rVV10 (1.4% of their mean size), by 0.009 eV or less in HSE06-D3(BJ) and RPBE (under 1%), and by 0.031 eV in rev-vdW-DF2 (3%). In the 38 quickest of 64 cases that were repeated whole, r²SCAN+rVV10's values differed by a median 0.013 eV (1%). But three of those searches ended with another path or site, and had values up to fourfold, or 1.5 eV, apart. RPBE has no dispersion term, so can put a state that dispersion binds, as it does a large adsorbed molecule, far too high. The methods' agreement is therefore also counted without it."], "members": [{"member": "Ti", "note": "Its own record lists a doubt. It counts from the gas bound at another site. It lies at whichever site of one amorphous patch its own search chose, so a difference from another member can be that of their sites.", "r²SCAN+rVV10": 0.89, "HSE06-D3(BJ)": 0.9, "rev-vdW-DF2": 0.77, "RPBE": 0.52}, {"member": "Zr", "note": "Its own record lists a doubt. It counts from the gas bound at another site. It lies at whichever site of one amorphous patch its own search chose, so a difference from another member can be that of their sites.", "r²SCAN+rVV10": 1.5, "HSE06-D3(BJ)": 1.42, "rev-vdW-DF2": 1.34, "RPBE": 0.9}], "agreement": {"margin": 0.03, "all methods but RPBE": {"on_each_member's_sign": {"agree": 2, "disagree": 0}, "on_each_pair's_order": {"agree": 1, "disagree": 0}}, "all methods": {"on_each_member's_sign": {"agree": 2, "disagree": 0}, "on_each_pair's_order": {"agree": 1, "disagree": 0}}, "HSE06-D3(BJ) against r²SCAN+rVV10": {"on_each_member's_sign": {"agree": 2, "disagree": 0}, "on_each_pair's_order": {"agree": 1, "disagree": 0}, "mean_difference": -0.035, "mean_absolute_difference_as_percent_of_the_mean_size": 3.8, "mean_absolute_difference_in_changes_between_members_as_percent_of_their_mean_size": 14.8}, "rev-vdW-DF2 against r²SCAN+rVV10": {"on_each_member's_sign": {"agree": 2, "disagree": 0}, "on_each_pair's_order": {"agree": 1, "disagree": 0}, "mean_difference": -0.14, "mean_absolute_difference_as_percent_of_the_mean_size": 11.7, "mean_absolute_difference_in_changes_between_members_as_percent_of_their_mean_size": 6.6}, "RPBE against r²SCAN+rVV10": {"on_each_member's_sign": {"agree": 2, "disagree": 0}, "on_each_pair's_order": {"agree": 1, "disagree": 0}, "mean_difference": -0.485, "mean_absolute_difference_as_percent_of_the_mean_size": 40.6, "mean_absolute_difference_in_changes_between_members_as_percent_of_their_mean_size": 37.7}}}, {"quantity": "the saddle's energy from the gas, in eV", "methods_and_checks": ["Plane-wave PAW DFT on slabs in VASP 6.6.1, with no zero-point terms. A learned potential proposed the structures, r²SCAN+rVV10 converged them, and any other method is a single point on those. This sort of step missed our check against measurements. Against 4 measured apparent activation energies, of silanes with silica's OH and of water with Al–CH₃, with zero-point terms added, r²SCAN+rVV10 was off by 0.27 eV on average (31% of their mean size), and too low in 2. On the same structures the error was 0.26 eV (30%) in HSE06-D3(BJ), 0.28 eV (33%) in rev-vdW-DF2, 0.48 eV (56%) in RPBE. Of 5 differences over 0.3 eV between those cases, r²SCAN+rVV10 had the right sign in 3, and was off by 0.45 eV (55%) on average. One reference was measured in supercritical CO₂, and one is our slope through two measured rates. No barrier of a metal precursor, or on a nitride, was checked. As a rough test of energies, one molecule's ligand exchanges in r²SCAN+rVV10 released this share of a whole cycle's measured heat, which includes the film's condensation: 72% for Al₂O₃. These checks, and any counts of repeated searches, are from calculations in our DFT code, another code. On our DFT code's structures for 81 cases, VASP's barriers and energies differed from that code's by a mean 0.016 eV in r²SCAN+rVV10 (1.4% of their mean size), by 0.009 eV or less in HSE06-D3(BJ) and RPBE (under 1%), and by 0.031 eV in rev-vdW-DF2 (3%). In the 38 quickest of 64 cases that were repeated whole, r²SCAN+rVV10's values differed by a median 0.013 eV (1%). But three of those searches ended with another path or site, and had values up to fourfold, or 1.5 eV, apart. RPBE has no dispersion term, so can put a state that dispersion binds, as it does a large adsorbed molecule, far too high. The methods' agreement is therefore also counted without it."], "members": [{"member": "Ti", "note": "Its own record lists a doubt. It lies at whichever site of one amorphous patch its own search chose, so a difference from another member can be that of their sites.", "r²SCAN+rVV10": -0.22, "HSE06-D3(BJ)": -0.12, "rev-vdW-DF2": -0.15, "RPBE": 0.21}, {"member": "Zr", "note": "Its own record lists a doubt. It lies at whichever site of one amorphous patch its own search chose, so a difference from another member can be that of their sites. Its saddle is very loose, or another motion's.", "r²SCAN+rVV10": 0.1, "HSE06-D3(BJ)": 0.16, "rev-vdW-DF2": 0.12, "RPBE": 0.51}], "agreement": {"margin": 0.03, "all methods but RPBE": {"on_each_member's_sign": {"agree": 2, "disagree": 0}, "on_each_pair's_order": {"agree": 1, "disagree": 0}}, "all methods": {"on_each_member's_sign": {"agree": 1, "disagree": 1}, "on_each_pair's_order": {"agree": 1, "disagree": 0}}, "HSE06-D3(BJ) against r²SCAN+rVV10": {"on_each_member's_sign": {"agree": 2, "disagree": 0}, "on_each_pair's_order": {"agree": 1, "disagree": 0}, "mean_difference": 0.08, "mean_absolute_difference_as_percent_of_the_mean_size": 50.0, "mean_absolute_difference_in_changes_between_members_as_percent_of_their_mean_size": 12.5}, "rev-vdW-DF2 against r²SCAN+rVV10": {"on_each_member's_sign": {"agree": 2, "disagree": 0}, "on_each_pair's_order": {"agree": 1, "disagree": 0}, "mean_difference": 0.045, "mean_absolute_difference_as_percent_of_the_mean_size": 28.1, "mean_absolute_difference_in_changes_between_members_as_percent_of_their_mean_size": 15.6}, "RPBE against r²SCAN+rVV10": {"on_each_member's_sign": {"agree": 1, "disagree": 1}, "on_each_pair's_order": {"agree": 1, "disagree": 0}, "mean_difference": 0.42, "mean_absolute_difference_as_percent_of_the_mean_size": 262.5, "mean_absolute_difference_in_changes_between_members_as_percent_of_their_mean_size": 6.2}}}, {"quantity": "the adsorption energy, in eV", "methods_and_checks": ["Plane-wave PAW DFT on slabs in VASP 6.6.1, with no zero-point terms. A learned potential proposed the structures, r²SCAN+rVV10 converged them, and any other method is a single point on those. This sort of step missed our check against measurements. Against 4 measured apparent activation energies, of silanes with silica's OH and of water with Al–CH₃, with zero-point terms added, r²SCAN+rVV10 was off by 0.27 eV on average (31% of their mean size), and too low in 2. On the same structures the error was 0.26 eV (30%) in HSE06-D3(BJ), 0.28 eV (33%) in rev-vdW-DF2, 0.48 eV (56%) in RPBE. Of 5 differences over 0.3 eV between those cases, r²SCAN+rVV10 had the right sign in 3, and was off by 0.45 eV (55%) on average. One reference was measured in supercritical CO₂, and one is our slope through two measured rates. No barrier of a metal precursor, or on a nitride, was checked. As a rough test of energies, one molecule's ligand exchanges in r²SCAN+rVV10 released this share of a whole cycle's measured heat, which includes the film's condensation: 72% for Al₂O₃. These checks, and any counts of repeated searches, are from calculations in our DFT code, another code. On our DFT code's structures for 81 cases, VASP's barriers and energies differed from that code's by a mean 0.016 eV in r²SCAN+rVV10 (1.4% of their mean size), by 0.009 eV or less in HSE06-D3(BJ) and RPBE (under 1%), and by 0.031 eV in rev-vdW-DF2 (3%). In the 38 quickest of 64 cases that were repeated whole, r²SCAN+rVV10's values differed by a median 0.013 eV (1%). But three of those searches ended with another path or site, and had values up to fourfold, or 1.5 eV, apart. RPBE has no dispersion term, so can put a state that dispersion binds, as it does a large adsorbed molecule, far too high. The methods' agreement is therefore also counted without it."], "members": [{"member": "Ti", "note": "Its own record lists a doubt. It lies at whichever site of one amorphous patch its own search chose, so a difference from another member can be that of their sites.", "r²SCAN+rVV10": -0.93, "HSE06-D3(BJ)": -0.83, "rev-vdW-DF2": -0.79, "RPBE": -0.3}, {"member": "Zr", "note": "Its own record lists a doubt. In its adsorbed state a bond of the surface's own has already changed. It lies at whichever site of one amorphous patch its own search chose, so a difference from another member can be that of their sites.", "r²SCAN+rVV10": -1.09, "HSE06-D3(BJ)": -0.97, "rev-vdW-DF2": -0.98, "RPBE": -0.39}], "agreement": {"margin": 0.03, "all methods but RPBE": {"on_each_member's_sign": {"agree": 2, "disagree": 0}, "on_each_pair's_order": {"agree": 1, "disagree": 0}}, "all methods": {"on_each_member's_sign": {"agree": 2, "disagree": 0}, "on_each_pair's_order": {"agree": 1, "disagree": 0}}, "HSE06-D3(BJ) against r²SCAN+rVV10": {"on_each_member's_sign": {"agree": 2, "disagree": 0}, "on_each_pair's_order": {"agree": 1, "disagree": 0}, "mean_difference": 0.11, "mean_absolute_difference_as_percent_of_the_mean_size": 10.9, "mean_absolute_difference_in_changes_between_members_as_percent_of_their_mean_size": 12.5}, "rev-vdW-DF2 against r²SCAN+rVV10": {"on_each_member's_sign": {"agree": 2, "disagree": 0}, "on_each_pair's_order": {"agree": 1, "disagree": 0}, "mean_difference": 0.125, "mean_absolute_difference_as_percent_of_the_mean_size": 12.4, "mean_absolute_difference_in_changes_between_members_as_percent_of_their_mean_size": 18.7}, "RPBE against r²SCAN+rVV10": {"on_each_member's_sign": {"agree": 2, "disagree": 0}, "on_each_pair's_order": {"agree": 1, "disagree": 0}, "mean_difference": 0.665, "mean_absolute_difference_as_percent_of_the_mean_size": 65.8, "mean_absolute_difference_in_changes_between_members_as_percent_of_their_mean_size": 43.7}}}, {"quantity": "the reaction energy, in eV", "methods_and_checks": ["Plane-wave PAW DFT on slabs in VASP 6.6.1, with no zero-point terms. A learned potential proposed the structures, r²SCAN+rVV10 converged them, and any other method is a single point on those. This sort of step missed our check against measurements. Against 4 measured apparent activation energies, of silanes with silica's OH and of water with Al–CH₃, with zero-point terms added, r²SCAN+rVV10 was off by 0.27 eV on average (31% of their mean size), and too low in 2. On the same structures the error was 0.26 eV (30%) in HSE06-D3(BJ), 0.28 eV (33%) in rev-vdW-DF2, 0.48 eV (56%) in RPBE. Of 5 differences over 0.3 eV between those cases, r²SCAN+rVV10 had the right sign in 3, and was off by 0.45 eV (55%) on average. One reference was measured in supercritical CO₂, and one is our slope through two measured rates. No barrier of a metal precursor, or on a nitride, was checked. As a rough test of energies, one molecule's ligand exchanges in r²SCAN+rVV10 released this share of a whole cycle's measured heat, which includes the film's condensation: 72% for Al₂O₃. These checks, and any counts of repeated searches, are from calculations in our DFT code, another code. On our DFT code's structures for 81 cases, VASP's barriers and energies differed from that code's by a mean 0.016 eV in r²SCAN+rVV10 (1.4% of their mean size), by 0.009 eV or less in HSE06-D3(BJ) and RPBE (under 1%), and by 0.031 eV in rev-vdW-DF2 (3%). In the 38 quickest of 64 cases that were repeated whole, r²SCAN+rVV10's values differed by a median 0.013 eV (1%). But three of those searches ended with another path or site, and had values up to fourfold, or 1.5 eV, apart. RPBE has no dispersion term, so can put a state that dispersion binds, as it does a large adsorbed molecule, far too high. The methods' agreement is therefore also counted without it."], "members": [{"member": "Ti", "note": "Its own record lists a doubt. It lies at whichever site of one amorphous patch its own search chose, so a difference from another member can be that of their sites.", "r²SCAN+rVV10": -0.04, "HSE06-D3(BJ)": 0.07, "rev-vdW-DF2": -0.02, "RPBE": 0.03}, {"member": "Zr", "note": "Its own record lists a doubt. It lies at whichever site of one amorphous patch its own search chose, so a difference from another member can be that of their sites.", "r²SCAN+rVV10": 0.0, "HSE06-D3(BJ)": 0.12, "rev-vdW-DF2": -0.01, "RPBE": 0.09}], "agreement": {"margin": 0.03, "all methods but RPBE": {"on_each_member's_sign": {"agree": 0, "disagree": 1, "too_close_to_tell": 1}, "on_each_pair's_order": {"agree": 0, "disagree": 0, "too_close_to_tell": 1}}, "all methods": {"on_each_member's_sign": {"agree": 0, "disagree": 1, "too_close_to_tell": 1}, "on_each_pair's_order": {"agree": 0, "disagree": 0, "too_close_to_tell": 1}}, "HSE06-D3(BJ) against r²SCAN+rVV10": {"on_each_member's_sign": {"agree": 0, "disagree": 1, "too_close_to_tell": 1}, "on_each_pair's_order": {"agree": 1, "disagree": 0}, "mean_difference": 0.115, "mean_absolute_difference_as_percent_of_the_mean_size": null, "mean_absolute_difference_in_changes_between_members_as_percent_of_their_mean_size": 25.0}, "rev-vdW-DF2 against r²SCAN+rVV10": {"on_each_member's_sign": {"agree": 0, "disagree": 0, "too_close_to_tell": 2}, "on_each_pair's_order": {"agree": 0, "disagree": 0, "too_close_to_tell": 1}, "mean_difference": 0.005, "mean_absolute_difference_as_percent_of_the_mean_size": null, "mean_absolute_difference_in_changes_between_members_as_percent_of_their_mean_size": 75.0}, "RPBE against r²SCAN+rVV10": {"on_each_member's_sign": {"agree": 0, "disagree": 0, "too_close_to_tell": 2}, "on_each_pair's_order": {"agree": 1, "disagree": 0}, "mean_difference": 0.08, "mean_absolute_difference_as_percent_of_the_mean_size": null, "mean_absolute_difference_in_changes_between_members_as_percent_of_their_mean_size": 50.0}}}]}